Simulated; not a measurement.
{"formula": "BaPd3Au2", "space_group": "P6/mmm", "property": "Bader charges", "method": {"name": "r²SCAN, with Bader's analysis of the density", "program": "our DFT code", "known_error": "In our tests on over 100 crystals, our DFT code's and VASP's mean charges of an element differed by 0.01 e in the median, and by about 0.3 e at most, in perchlorates, where our DFT code's match a calculation with all the electrons."}, "notes": ["A Bader charge is not an oxidation state: in a salt it's usually smaller, and in an alloy it also counts how the atoms share the space.", "Our own script averages the atoms' charges, and gives any maximum of the density on a bond between two like atoms of a non-metal or metalloid to those atoms.", "Electrons between the atoms, as in an electride, count as an atom's unless the density has a maximum there.", "The values leave out spin–orbit coupling."], "values": {"mean_charges_e": {"Ba": 1.38, "Pd": -0.2, "Au": -0.39}, "mean_basin_volumes_Å3": {"Ba": 24.2, "Pd": 19.3, "Au": 20.5}}, "structure": {"cell": {"a": 5.671, "c": 4.42}, "sites": [["Ba", "1a", 0, 0, 0], ["Pd", "3g", 0.5, 0, 0.5], ["Au", "2c", "1/3", "2/3", 0]], "relaxed_in": "r²SCAN", "starting_structure": "a calculated one from the Open Quantum Materials Database"}, "ground_state": {"method": "r²SCAN", "program": "our DFT code", "energy_above_hull_meV_per_atom": 0, "magnetic_order": "none"}, "run_times": {"this_property": ["Our DFT code, r²SCAN single point with Bader charges (6 atoms, 891 k-points): 10 s on 4 vCPUs (AMD EPYC)."]}}